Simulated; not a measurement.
{"formula": "Dy2O3", "space_group": "Ia-3", "property": "point defect", "of": {"defect": "As on Dy's site", "site": ["Dy", "8a", 0, 0, 0]}, "method": {"name": "r²SCAN supercell at one k-point, searched from several starting structures in PBEsol, relaxed in VASP, given its energies by single points in our DFT code, corrected for its size, and set against HSE06's band edges, with VASP's changes of energy in a larger supercell of 160 atoms", "program": "VASP 6.6.1 for the supercells' structures, with our DFT code for their energies, our DFT code for the band edges and the permittivity, and pydefect 0.10.1 for the correction", "known_error": "This sort of defect wasn't checked systematically, but donors' levels deeper than 0.1 eV were 0.4 eV from measured ones on average, and anion vacancies' 0.6 eV; formation energies were 0.5 eV off for Schottky and Frenkel pairs, nearly all in halides, and a like calculation of neutral oxygen vacancies was 0.8 eV off; those tests had no larger supercell. All those tests but the oxygen vacancies' had VASP's energies for the supercells, and not our DFT code's. The cells weren't relaxed again in our DFT code, which would usually change the energies only slightly. A capture's relaxation and emission peak are more sensitive to that."}, "notes": ["Aligned by the mean electrostatic potential, HSE06's valence-band top lies 0.71 eV below r²SCAN's, and its conduction-band bottom 0.25 eV above r²SCAN's, whose gap is 4.52 eV with the supercell's settings. The 4f electrons of Dy are held in the core, so any band edge, level or trapping that they would bring is left out. Unless it is said below, a deep level stays put while those edges move, so its depth changes by that edge's shift.", "Only the nearest neighbours are listed, so longer bonds may be left out. An element's sites are numbered in the order in which the structure lists them. HSE06 often makes so wide a gap too narrow, by a few tenths of an eV or, in the widest, by over 2 eV, so levels may lie further from one edge or both than is given, and one just inside the true gap may be missed. The edges' error also passes into the formation energies of charged states, and of those with a shallow or localised carrier.", "The remaining notes are on the crystal's structure and ground state.", "Dy is calculated as trivalent, with its 4f electrons held in the core, so their moment and levels are left out. Its PAW file is pslibrary's, regenerated with an added f projector that was set by agreement with VASP.", "The gap in r²SCAN is usually too narrow, but the 4f levels that are left out, above all Pr's and Tb's, can really lie inside a wide gap, and make the real one narrower still."], "caution": "The crystal's structure or ground state is in some doubt; see the notes after the results.", "structure": {"cell": {"a": 10.598}, "sites": [["Dy", "8a", 0, 0, 0], ["Dy", "24d", 0.2825, 0, 0.25], ["O", "48e", 0.0986, 0.141, 0.6295]], "relaxed_in": "r²SCAN", "starting_structure": "a calculated one from the Materials Project"}, "values": {"host_band_gap_eV": 5.48, "stable_charges": [2, 0, -2], "transition_levels": [{"charges": "+2/0", "above_valence_band_eV": 2.44, "below_conduction_band_eV": 3.04}, {"charges": "0/-2", "above_valence_band_eV": 4.34, "below_conduction_band_eV": 1.14}], "formation_energy_with_fermi_level_at_valence_band_top_eV": {"+2": -3.22, "+1": -0.22, "0": 1.66, "-1": 6.44, "-2": 10.34}, "formation_energy_with_fermi_level_in_mid_gap_eV": 1.66, "growth_for_these_energies": {"favours_the_defect": "most", "chemical_potentials_from_elements_at_0_K_eV": {"As": 0.0, "Dy": -6.12}, "in_equilibrium_with": ["elemental As", "solid DyAsO₄ from the Materials Project"]}, "capture_of_a_carrier": {"charge_before": -2, "captures": "hole", "zero_phonon_line_eV": 3.9, "relaxation_energy_eV": 1.09, "mean_phonon_energy_meV": 45, "huang_rhys_factor": 24.2, "classical_barrier_to_nonradiative_capture_eV": 1.82, "emission_peak_if_radiative_eV": 2.81, "emission_width_at_300_K_eV": 0.62}}, "ground_state": {"method": "r²SCAN", "program": "our DFT code", "energy_above_hull_meV_per_atom": 0, "magnetic_order_without_4f_moments": "none"}, "notes_on_the_results": {"notes": ["Charges from +2 to −2 were calculated, in a supercell of 80 atoms whose images lie 10.6 Å apart. There, at one mean-value k-point, away from Γ, VASP relaxed 32 defect structures with PBEsol, and then, with r²SCAN, the best at each charge that the defect held. A relaxation stops, often at its first step in the second functional, once it is predicted to gain under 4 meV more in the first or 8 meV in the second, and that gain is counted. One that runs out of steps may have up to 50 meV left. The size correction (after Kumagai and Oba) uses a static permittivity of 12.8. Each of two sites of Dy had its own search through the charges. The numbers here are for the site Dy1, on which the defect costs least in r²SCAN, to within 0.05 eV, at a charge of 0.", "The formation energies and levels are from single points in our DFT code with r²SCAN, at the same k-point, on the structures that VASP relaxed: the perfect cell's and the defect's at charges of +2, +1, 0, −1 and −2. The elements' energies are our DFT code's too, as the chemical potentials are. The structures, the spins, the orbitals that decide which states count, the changes in the larger supercell and the relaxation that follows a capture are VASP's. So are r²SCAN's own gap and band edges above, and the energy by which the perfect crystal traps a carrier, which therefore compares only roughly with the energies here. Any other structure's energy is VASP's, plus the two codes' difference at the nearest of those charges. Our DFT code holds the 4f electrons of Dy in the core too, with an f projector that was set by agreement with VASP.", "With r²SCAN, VASP also relaxed the states that are stable or nearly so in a larger supercell, of 160 atoms whose images lie 15.0 Å apart, and corrected them likewise. That changed their energies by −0.05 eV at +2, −0.07 eV at +1, +0.03 eV at 0, −0.01 eV at −1 and −0.05 eV at −2. The results include those changes, while the structures, the relaxation that follows a capture and any other state's energy are the first cell's. Counting from the valence-band top, the first cell alone gave (+2/0) at 2.40 eV; (0/−2) at 4.38 eV.", "The level (+2/0) takes more than one electron at once (negative U), and there the charge +1 lies 0.56 eV higher. The level (0/−2) takes more than one electron at once (negative U), and there the charge −1 lies 0.44 eV higher.", "At a charge of +2, it has 6 O at 1.91 Å, where Dy had 6 O at 2.28 Å. At a charge of 0, it has 3 O at 1.87 Å, where Dy had 6 O at 2.28 Å (of which 3 O are now 2.73 to 2.81 Å away), and lies 0.4 Å off the site. At a charge of −2, it has 3 O at 2.12 to 2.17 Å, where Dy had 6 O at 2.28 Å (of which 3 O are now 3.19 to 3.21 Å away), and lies 1.0 Å off the site.", "At a charge of −2 the defect can capture a hole from the valence-band top, which frees 3.90 eV. The atoms then move, by 3.6 amu^½ Å in mass-weighted distance, and give 1.09 eV to phonons, so the emission peaks at 2.81 eV. Of that relaxation, 0.33 eV is the correction for the cell's size, mostly for the ions' polarisation beyond it. The motion and its forces are only those within the cell. By the forces that set off that motion, the phonons' mean energy is 45 meV, and so the Huang–Rhys factor is 24. That makes the band 0.52 eV wide at half its height in the cold, and 0.62 eV at 300 K. The two states' parabolas cross 1.8 eV up, which is the classical barrier to capture without light. Any error in HSE06's gap passes into these energies. This capture is at the level (−1/−2), 3.90 eV above the valence-band top and 1.58 eV below the conduction-band bottom. That isn't among the levels above, since the state at a charge of −1 misses being stable by 0.44 eV where it comes nearest. In that state, with one unpaired electron and 53% of the atoms' spin on one As, it has 3 O at 2.07 to 2.11 Å, where Dy had 6 O at 2.28 Å (of which 3 O are now 2.88 Å away), and lies 0.6 Å off the site. Stiff modes rule the phonons' mean energy, so the Huang–Rhys factor is a lower bound. The hole is taken from its band's edge, though by this method it first traps itself in this crystal, by 0.48 eV, which would lower the zero-phonon line by as much. In our tests in GaN, this method's emission peaks were 0.15 to 0.9 eV too low.", "The levels on the other site are only for information, and are from r²SCAN's energies in the first supercell, counted from HSE06's valence-band top. On Dy2 it costs 0.09 eV more in mid-gap, and has (+2/0) at 2.29 eV.", "O₂ is taken as no richer than at 1000 K and 1 bar, and all else is at 0 K. With the Fermi level less than 1.61 eV above the valence-band top, or less than 0.31 eV below the conduction-band bottom, its energy is below zero, so it would form until it had pushed the Fermi level back.", "The functionals r²SCAN, HSE06 and DD-RSH-CAM agree that this defect can turn positive (a donor level) or negative (an acceptor level), and that it is stable at a charge of +2, 0 and −2. A level counts here however deep it is, and needn't dope the crystal. Of the levels that can be compared, (+2/0) differs most: r²SCAN, HSE06 and DD-RSH-CAM put it 45%, 44% and 48% of the way up their gaps, and differ by 4% of the gap. These results aren't independent: each hybrid starts from r²SCAN's structures and spins and tries no other charge, and r²SCAN takes HSE06's band edges. The programs differ too, since r²SCAN's energies are our DFT code's and a hybrid's are VASP's, which can account for part of any disagreement. In r²SCAN, the two programs put this defect's levels up to 0.01 eV apart, or 0.2% of the gap.", "The remaining notes are on the crystal's structure and ground state.", "Only estimates put some other structures of this formula higher, so one may still be lower. They rest partly on a stored DFT result in VASP's r²SCAN+rVV10, shifted by a fit to the scale of our DFT code's r²SCAN, and partly on a structure that a learned potential relaxed, and DFT didn't."]}, "run_times": {"this_property": ["Our DFT code, r²SCAN single point (40 atoms, 3×3×3 k-mesh): 10 s on 4 vCPUs (AMD EPYC).", "Our DFT code, r²SCAN single point, 6 runs (80 atoms, 1 k-point): from 11 s to 29 s on 16 vCPUs (Intel Xeon), summing to 1.7 min.", "Our DFT code, HSE06 single point with band energies (40 atoms, 2×2×2 k-mesh, bands at 2 k-points): 2.6 min on 16 vCPUs (AMD EPYC).", "Our DFT code, r²SCAN single point with band energies (40 atoms, 32 k-points, bands at 4 k-points): 18 s on 4 vCPUs (AMD EPYC).", "Our DFT code, r²SCAN DFPT Γ-point phonons, permittivity and Born charges with their ground state (40 atoms, 3×3×3 k-mesh): 9.3 min on 16 vCPUs (AMD EPYC).", "pydefect, finite-size charge corrections, 31 runs: 2 to 4 s each on 4 vCPUs (AMD EPYC), summing to 83 s.", "Its runs, timed or not, include those on the perfect crystal, and any on an element, but not those behind its hull of competing phases."]}}